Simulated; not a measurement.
{"formula": "Ca2ZrTiSi2O10", "space_group": "P-1", "property": "point defect", "of": {"defect": "Nb on Ti's site"}, "method": {"name": "r²SCAN supercell at one k-point, searched from several starting structures in PBEsol, relaxed in VASP, given its energies by single points in our DFT code, corrected for its size, and set against HSE06's band edges", "program": "VASP 6.6.1 for the supercells' structures, with our DFT code for their energies, our DFT code for the band edges and the permittivity, and pydefect 0.10.1 for the correction", "known_error": "Twenty donors' levels were 0.15 eV from measured ones on average, but the seven deeper than 0.1 eV were 0.4 off and the worst 1.4; formation energies were 0.5 eV off for Schottky and Frenkel pairs, nearly all in halides, and a like calculation of neutral oxygen vacancies was 0.8 eV off. All those tests but the oxygen vacancies' had VASP's energies for the supercells, and not our DFT code's. The cells weren't relaxed again in our DFT code, which would usually change the energies only slightly. A capture's relaxation and emission peak are more sensitive to that."}, "notes": ["Charges from +1 to −1 were calculated, in a supercell of 80 atoms whose images lie 10.2 Å apart. There, at one mean-value k-point, away from Γ, VASP relaxed ten defect structures with PBEsol, and then, with r²SCAN, the best at each charge that the defect held. A relaxation stops, often at its first step in the second functional, once it is predicted to gain under 4 meV more in the first or 8 meV in the second, and that gain is counted. One that runs out of steps may have up to 50 meV left. The size correction (after Kumagai and Oba) uses a static permittivity of 12 to 28 by axis.", "Only the nearest neighbours are listed, so longer bonds may be left out. In such a compound of Ti, HSE06's gap may be too wide as well as too narrow, and the levels' depths err with it. The edges' error also passes into the formation energies of charged states, and of those with a shallow or localised carrier.", "The remaining notes are on the crystal's structure and ground state.", "In a wide-gap oxide of Ti, V, Nb, Ta, Mo or W, the gap in r²SCAN is typically 0 to 15% below the measured edge of absorption, by our tests."], "caution": "Some of these results are doubtful; see the notes after them.", "structure": {"cell": {"a": 5.415, "b": 5.583, "c": 7.252, "alpha": 104.26, "beta": 102.65, "gamma": 106.41}, "sites": [["Ca", "2i", 0.3373, 0.6684, 0.7041], ["Zr", "1a", 0, 0, 0], ["Ti", "1b", 0, 0, 0.5], ["Si", "2i", 0.323, 0.6858, 0.2556], ["O", "2i", 0.0876, 0.9294, 0.7379], ["O", "2i", 0.0943, 0.6815, 0.3733], ["O", "2i", 0.2724, 0.3915, 0.1113], ["O", "2i", 0.323, 0.8888, 0.1289], ["O", "2i", 0.3894, 0.2396, 0.5691]], "relaxed_in": "r²SCAN", "starting_structure": "a calculated one from the Materials Project"}, "values": {"host_band_gap_eV": 5.01, "stable_charges": [1, 0], "further_charges_may_be_stable": true, "transition_levels": [{"charges": "+1/0", "above_valence_band_eV": 4.13, "below_conduction_band_eV": 0.89}], "formation_energy_with_fermi_level_at_valence_band_top_eV": {"+1": -3.73, "0": 0.4}, "formation_energy_with_fermi_level_in_mid_gap_eV": -1.22, "growth_for_these_energies": {"favours_the_defect": "most", "chemical_potentials_from_elements_at_0_K_eV": {"Nb": -0.97, "Ti": -2.55}, "in_equilibrium_with": ["the phases into which the crystal would decompose, in its place", "solid ZrO₂ from the Materials Project", "solid CaSiO₃ from the Materials Project", "solid CaTiSiO₅ from the Materials Project", "solid ZrSiO₄ from the Materials Project", "solid CaNb₂O₆ from the Materials Project", "solid CaNb₂O₄ from the Materials Project"]}, "unpaired_electrons": {"+1": 0, "0": 1}, "capture_of_a_carrier": {"charge_before": 0, "captures": "hole", "zero_phonon_line_eV": 4.13, "relaxation_energy_eV": 1.0, "mean_phonon_energy_meV": 87, "huang_rhys_factor": 11.5, "classical_barrier_to_nonradiative_capture_eV": 2.43, "emission_peak_if_radiative_eV": 3.13, "emission_width_at_300_K_eV": 0.72}}, "ground_state": {"method": "r²SCAN", "program": "our DFT code", "energy_above_hull_meV_per_atom": 10, "magnetic_order": "none"}, "notes_on_the_results": {"notes": ["Aligned by the mean electrostatic potential, HSE06's valence-band top lies 0.74 eV below r²SCAN's, and its conduction-band bottom 0.62 eV above r²SCAN's, whose gap is 3.64 eV with the supercell's settings. Unless it is said below, a deep level stays put while those edges move, so its depth changes by that edge's shift.", "The formation energies and levels are from single points in our DFT code with r²SCAN, at the same k-point, on the structures that VASP relaxed: the perfect cell's and the defect's at charges of +1, 0 and −1. The elements' energies are our DFT code's too, as the chemical potentials are. The structures, the spins, the orbitals that decide which states count and the relaxation that follows a capture are VASP's. So are r²SCAN's own gap and band edges above, and the energy by which the perfect crystal traps a carrier, which therefore compares only roughly with the energies here.", "At a charge of +1, it has 6 O at 1.91 to 2.06 Å, where Ti had 6 O at 1.85 to 2.04 Å. At a charge of 0, with one unpaired electron and 84% of the atoms' spin on one Nb, it has 6 O at 1.93 to 2.15 Å, where Ti had 6 O at 1.85 to 2.04 Å.", "These energies put the crystal 10 meV per atom above its competing phases of other formulas, which is within the functional's error, so it is taken as level with them, which narrows the chemical potentials' range or fixes them.", "At a charge of 0 the defect can capture a hole from the valence-band top, which frees 4.13 eV. The atoms then move, by 1.7 amu^½ Å in mass-weighted distance, and give 1.00 eV to phonons, so the emission peaks at 3.13 eV. Of that relaxation, 0.41 eV is the correction for the cell's size, mostly for the ions' polarisation beyond it. The motion and its forces are only those within the cell. By the forces that set off that motion, the phonons' mean energy is 87 meV, and so the Huang–Rhys factor is 12. That makes the band 0.70 eV wide at half its height in the cold, and 0.72 eV at 300 K. The two states' parabolas cross 2.4 eV up, which is the classical barrier to capture without light. Any error in HSE06's gap passes into these energies. Stiff modes rule the phonons' mean energy, so the Huang–Rhys factor is a lower bound. This isn't the light of a transition within Nb's own d or f shells, which wasn't calculated. The hole is taken from its band's edge, though by this method it first traps itself in this crystal, by 1.06 eV, which would lower the zero-phonon line by as much. In our tests in GaN, this method's emission peaks were 0.15 to 0.9 eV too low.", "Where Nb has a partly filled d or f shell, its levels are less sure, since r²SCAN misplaces such a shell. At a charge of −1 the extra electrons spread widely from each of the search's usual starting structures that settled in PBEsol, whose conduction band lies too low. A DX centre isn't ruled out.", "With the Fermi level at the valence-band top, the formation energy is 6.61 eV at a charge of −1. By these runs that charge is never stable, and in a larger cell the defect may not keep it.", "O₂ is taken as no richer than at 1000 K and 1 bar, and all else is at 0 K. With the Fermi level less than 3.73 eV above the valence-band top its energy is below zero, so it would form until it had pushed the Fermi level back."]}, "run_times": {"this_property": ["Our DFT code, r²SCAN single point (16 atoms, 60 k-points): 15 s on 4 vCPUs (Intel Xeon).", "Our DFT code, HSE06 single point with band energies (16 atoms, 36 k-points, bands at 2 k-points): 55 s on 16 vCPUs (AMD EPYC).", "Our DFT code, r²SCAN single point with band energies (16 atoms, 120 k-points, bands at 4 k-points): 9 s on 16 vCPUs (AMD EPYC).", "Our DFT code, r²SCAN DFPT Γ-point phonons, permittivity and Born charges with their ground state (16 atoms, 60 k-points, further k-points of its own for the field's response): 39 s on 16 vCPUs (AMD EPYC).", "pydefect, finite-size charge corrections, 12 runs: 2 to 3 s each on 4 vCPUs (Intel Xeon), summing to 25 s.", "Our DFT code, r²SCAN single point, 4 runs (80 atoms, 1 k-point): from 29 s to 2.6 min (spin-polarised) on 4 vCPUs (Intel Xeon), summing to 5.4 min.", "Its runs, timed or not, include those on the perfect crystal, and any on an element, but not those behind its hull of competing phases."]}}